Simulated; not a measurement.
{"step": "MoBr4* → MoBr3* + Br*", "covered_by": "N*, 9 in the cell, or 8.0 a nm²", "face": "Mo(110)", "about": "Part of a network of reactions for the thermal atomic layer deposition of Mo on itself. The slab was cut from the crystal at rev-vdW-DF2's lattice (a = 3.149 Å), and is 6.7 Å thick, with its lowest 50% of atoms held. In rev-vdW-DF2's tests of this slab with Cl, CO and an adatom, a finer k-mesh than the energies' moved an energy of adsorption by up to 0.03 eV (1.5%), a wider cell (where the site was the same) by 0.02 eV (0.8%), and more held layers by 0.02 eV (0.9%), where the percentages are of those energies' mean size. ", "method": "Plane-wave PAW DFT in our DFT code. rev-vdW-DF2 made the structures and vibrations, from starts that learned potentials proposed, and r²SCAN+rVV10, optB88-vdW and RPBE are single points on those structures. optB88-vdW is close kin to rev-vdW-DF2, so their agreement shows little. RPBE has no dispersion, so it binds large fragments too weakly, to the slab and to each other. A star marks what is adsorbed. Energies are electronic, with no zero-point energy unless they say so. PET-MAD ran with D3 dispersion. The slab is Mo64, with its lowest 32 atoms held, in a cell of 1.12 nm² by 25 Å, with a dipole correction. Its k-mesh is 2×2 shifted for structures and 3×3 for energies, which are extrapolated from a Gaussian smearing of 0.2 eV. Each energy had a search for lower electronic states. rev-vdW-DF2's also tested for a magnet, and the other methods have spin only where it found one. In a bond or a structure the slab's atoms are marked (s) and the layer's (l), and z is from the slab's highest atom under the layer alone. Atoms count as bonded within 1.22 times the sum of their covalent radii plus 0.1 Å, and hollows of different stacking aren't told apart. Wavenumbers are with the slab held still, so by the reduced mass the stretch of a bond to one of its atoms is too low, by up to about half where that atom is much the lighter. The layer is held still too, so the stretch of a heavy atom's bond to one of its light atoms can be several times too low. The layer's copies are spectators, and whatever the equation names is added to them. Every structure has that same count, which stay whole on the slab but are arranged anew, and its energy is taken against the layer alone, as its own search arranged it, which needn't be the lowest way. What is added can squeeze the spectators into the rest of a small cell, which can cost more than on a wide face at this coverage. Only a metal atom that is added, bare or in a complex, may bond to spectators, and not if one of its ligands is their like. Any other bond to one counts as another species, and so as another step. Whether such a layer would form, or last at a process's temperature, isn't tested here. Each reactant and product is at its lowest found, in a cell of its own with the whole layer. But MoBr4* was sought by landing the free molecule, so a lower form may lie behind a barrier. A path may pass through such a form, and the values still count from the given one.", "the_layer_alone_in_rev-vdW-DF2": {"copies_by_their_bonds": {"N to 3 Mo": 6, "N to 4 Mo": 3}}, "search": "The learned potential PET-MAD began 18 scans and 40 guesses with the bonds half made, tried tops in 80 further arrangements of the spectators, and refined the lowest. DFT tried 3 of its lowest paths, and a lower one may exist. Moves between sites, of the spectators too, are taken to be faster than the step.", "known_errors": ["Against 15 barriers of small molecules on Ru, Rh, Ir and NiAl, derived from measurements (three are those of functionals that match molecular beams, one of them RPBE), the mean absolute error was 0.41 eV (46% of the mean size) in rev-vdW-DF2, 0.50 (55%) in r²SCAN+rVV10, 0.35 (39%) in optB88-vdW and 0.16 (18%) in RPBE. On average rev-vdW-DF2 put the 7 from the gas 0.56 eV (77%) too low, the 5 splittings on the surface 0.29 eV (31%) too low and the 3 recombinations 0.28 eV (22%) too high. In rev-vdW-DF2, 29 differences between them of over 0.2 eV (0.87 on average) were 58% off, and 86% had the right sign. So rev-vdW-DF2 missed our pass mark (0.2 eV and 25%, with differences under 50% off and 85% right in sign). RPBE met it. Trends between faces are barely tested. No measured case had a halogen, a precursor or a large ligand, or was on Mo or a silicide.", "In all 26 whole reactions that were checked against tabulated enthalpies (of metal halides, carbonyls and RuO₄), all four methods put the way from the gaseous precursor to the film too far uphill, by a mean 1.6 to 1.9 eV a molecule (47% to 57% of the mean size). Their spread doesn't show this error, and how it's shared among the steps is unknown.", "That check is of clean faces. Among spectators only two values were checked, water's binding among O on Ru and CO's barrier to burning among O on Rh (with 0.44 of a layer, against the measured 0.5), and the mean absolute error was 0.18 eV (20% of the mean size) in rev-vdW-DF2, 0.33 (37%) in r²SCAN+rVV10, 0.18 (21%) in optB88-vdW and 0.27 (30%) in RPBE. These are too few for a pass.", "A lower arrangement may exist. A fragment that is no step's reactant has seldom had such a start.", "Of 161 random states and tops on covered faces, a search twice as long from another seed found one lower by over 0.1 eV for 29 (18%), by 1.12 eV at most, and only a higher one for 25. It found one for 1 of the 2 that had none.", "In 14 random cases with no spin in the narrower cells, VASP's r²SCAN+rVV10 gave the saddles' heights over their two ends within 0.008 eV of this program's on average (1.0% of their mean size), and 0.04 eV at worst."], "outcome": "The top is a saddle that was converged on DFT's forces, with a negative curvature along its mode. DFT relaxations from its two sides gave the structures before and after it. Those could stop at 0.05 eV/Å, so either may be a shelf and no true minimum.", "top_above_the_reactants_eV": {"covered": {"rev-vdW-DF2": 0.48, "r²SCAN+rVV10": 0.53, "optB88-vdW": 0.46, "RPBE": 0.44, "range": "0.09 eV, 19% of their mean size (0.07 eV without RPBE)"}}, "top_above_the_free_molecule_eV": {"covered": {"rev-vdW-DF2": -3.08, "r²SCAN+rVV10": -3.0, "optB88-vdW": -2.89, "RPBE": -0.49, "range": "2.59 eV, 110% of their mean size (0.19 eV without RPBE)", "signs": "agree"}}, "top_above_the_products_eV": {"covered": {"rev-vdW-DF2": 0.73, "r²SCAN+rVV10": 0.78, "optB88-vdW": 0.68, "RPBE": 0.79, "range": "0.11 eV, 15% of their mean size (0.10 eV without RPBE)"}}, "reaction_energy_eV": {"covered": {"rev-vdW-DF2": -0.25, "r²SCAN+rVV10": -0.25, "optB88-vdW": -0.22, "RPBE": -0.34, "range": "0.12 eV, 45% of their mean size (0.03 eV without RPBE)", "signs": "agree"}}, "entrance": "PET-MAD pressed the molecule through the layer onto the slab and lifted it off in several ways, and DFT relaxed only the highest point of the lowest one or two, with the height of its centre held and springs that keep its bonds from stretching far, which can raise it. A point whose layer then moved by over 0.8 Å is passed over, so the easiest way in may be lower. It lay 4.5 Å from the slab, and at -0.30 eV against the free molecule in rev-vdW-DF2. So no clear barrier over the gas was seen, but the potential may hide one further in.", "rates": {"about": "By transition-state theory, at kT/h over the highest in free energy of the top and the two sides, with no tunnelling, diffusion or count of equivalent paths. Where two fragments meet, a constant is per site, and is to be multiplied by both coverages. The adsorbate's atoms vibrate harmonically on a rigid slab, with imaginary modes and those under 50 cm⁻¹ raised to that, which understates the entropy of what is loosely bound. They leave out the layer's own vibrations and the entropy of its arrangements.", "°C": [200, 300, 400], "forward": {"rev-vdW-DF2_zero_point_change_to_the_top_eV": -0.01, "rev-vdW-DF2_prefactor_over_the_top_at_300_°C_per_s": "5.1e+12", "log10_rate_constant_per_s": {"rev-vdW-DF2": [7.7, 8.6, 9.2], "r²SCAN+rVV10": [7.2, 8.1, 8.8], "optB88-vdW": [7.9, 8.8, 9.4], "RPBE": [8.1, 8.9, 9.5], "range": [0.9, 0.8, 0.7], "range_without_RPBE": [0.7, 0.7, 0.6]}}, "backward": {"rev-vdW-DF2_zero_point_change_to_the_top_eV": -0.01, "rev-vdW-DF2_prefactor_over_the_top_at_300_°C_per_s": "3.6e+12", "log10_rate_constant_per_s": {"rev-vdW-DF2": [4.9, 6.2, 7.2], "r²SCAN+rVV10": [4.3, 5.8, 6.8], "optB88-vdW": [5.5, 6.7, 7.6], "RPBE": [4.3, 5.7, 6.8], "range": [1.2, 1.0, 0.8], "range_without_RPBE": [1.2, 0.9, 0.8]}}, "from_the_gas": {"about": "Of an ideal gas that is trapped at every collision, and then either leaves or takes this step, on 15 sites a nm². It assumes a free way to where the path begins, which may be a ready hole in the layer, so the real chance may be orders of magnitude lower.", "collisions_per_site_and_s_at_10_Pa": [4000.0, 3600.0, 3300.0], "log10_chance_per_collision_if_the_way_in_is_free": {"rev-vdW-DF2": [0.0, 0.0, 0.0], "r²SCAN+rVV10": [0.0, 0.0, 0.0], "optB88-vdW": [0.0, 0.0, 0.0], "RPBE": [-1.9, -2.6, -3.1], "range": [1.9, 2.6, 3.1], "range_without_RPBE": [0.0, 0.0, 0.0]}}}, "in_rev-vdW-DF2": {"apart": {"MoBr4*": "Mo to 4 Mo; Br to 2 Mo (×2); Br to 3 Mo; Mo to a spectator's N", "MoBr3*": "Mo to 3 Mo; Br to 1 Mo (×2); Mo to a spectator's N (×2)", "Br*": "Br to 3 Mo"}, "along_the_path": {"before": {"eV_against_the_top_on_the_structures_mesh": -0.33, "parting_Mo1–Br3_Å": 2.69, "bonded": "Mo to 4 Mo; Br to 2 Mo (×2); Br to 3 Mo; Mo to a spectator's N"}, "top": {"eV_against_the_top_on_the_structures_mesh": 0.0, "parting_Mo1–Br3_Å": 3.57, "bonded": "Mo to 4 Mo; Br to 1 Mo; Br to 2 Mo (×2); Mo to a spectator's N"}, "after": {"eV_against_the_top_on_the_structures_mesh": -0.18, "parting_Mo1–Br3_Å": 3.96, "bonded": "Mo to 4 Mo; Br to 1 Mo (×2); Br to 2 Mo; Mo to a spectator's N (×2)"}}, "at_the_top": {"bonds_to_the_slab_Å": {"Mo1–Mo(s)": [2.58, 2.71, 3.04, 3.46], "Br2–Mo(s)": [2.7], "Br3–Mo(s)": [2.66, 2.67], "Br5–Mo(s)": [2.7, 3.04]}, "own_bonds_Å": {"Mo1–Br2": 2.58, "Mo1–Br4": 2.48, "Mo1–Br5": 2.58}, "bader_charge_e": -0.41, "bader_charges_e": {"Mo1": 1.25, "Br2": -0.42, "Br3": -0.42, "Br4": -0.41, "Br5": -0.4}, "work_function_eV": {"the_layer_alone": 5.47, "with_it": 5.65}, "wavenumbers_cm-1": "19 35 53 57 71 77 96 111 127 132 155 161 203 244 275", "to_the_nearest_spectators_Å": ["Mo1–N(l) 1.91", "Mo1–N(l) 3.00", "Br3–N(l) 3.18"], "structure_Å": "Mo1 0.00 0.00 1.98; Br2 0.05 -2.51 2.57; Br3 -0.78 3.48 2.08; Br4 0.42 0.67 4.33; Br5 -2.56 0.17 2.27; Mo(s) 1.22 -0.35 -0.27; Mo(s) 0.00 2.20 -0.12; Mo(s) -1.59 -0.39 -0.18; Mo(s) -0.43 -2.74 -0.08; Mo(s) -1.05 4.63 -0.30; Mo(s) -4.24 -0.39 -0.19; N(l) 1.25 1.19 1.17; N(l) 2.57 -1.23 1.03; N(l) 0.23 6.08 0.53"}}, "notes": ["The clean face's top is no saddle."], "doubts": ["Some of these results are doubtful; see the notes after them."], "notes_on_the_results": {"doubts": ["In rev-vdW-DF2 1 of 8 starts of MoBr4* didn't stay as they were. The lowest of those became MoBr3* + Br*, 0.71 eV above the given state, which may be short-lived.", "On PET-MAD 7 of 56 starts of MoBr4* broke up, so it may split where it reaches the slab, as most of those starts put it in a ready hole in the layer. Its state is only the lowest that stayed whole.", "In rev-vdW-DF2 4 of 6 starts of MoBr4* on the clean face didn't stay as they were. The lowest of those became Mo* + 4 Br*, 1.16 eV below the given state, which may be short-lived.", "On PET-MAD 110 of 112 starts of MoBr4* on the clean face broke up, so it may split as it lands. Its state is only the lowest that stayed whole.", "In rev-vdW-DF2 1 of 5 starts of MoBr3* didn't stay as they were. The lowest of those became MoBr2* + Br*, 0.12 eV below the given state, which may be short-lived.", "On a rigid slab the saddle has no imaginary mode, so its lowest one is left out of the rates."]}, "run_times": ["a search for a fragment's layers with the learned potential PET-MAD (86 atoms): 2,232 s on 16 vCPUs (AMD EPYC).", "anneals by molecular dynamics, and relaxations with a learned potential, and not DFT (73 atoms): 90 s on one shared H100.", "relaxations with a learned potential, and not DFT (73 atoms): 1 s on one shared H100.", "rev-vdW-DF2 relaxation of a slab in our DFT code, 5 runs (73 atoms): 52 to 68 s each on 16 vCPUs (AMD EPYC).", "rev-vdW-DF2 single point on a slab in our DFT code, with a search for lower electronic states, 4 runs (73 to 78 atoms): 71 to 346 s each on 16 vCPUs (AMD EPYC, Intel Xeon).", "a search for a fragment's poses with the learned potential PET-MAD (69 atoms): 486 s on 16 vCPUs (AMD EPYC).", "a search for a step's saddles with the learned potential PET-MAD, 2 runs (69 to 78 atoms): 613 to 1,074 s each on 16 vCPUs (AMD EPYC, Intel Xeon).", "a search for a fragment's poses among spectators with the learned potential PET-MAD (78 atoms): 539 s on 16 vCPUs (Intel Xeon).", "rev-vdW-DF2 search for a saddle and its ends in our DFT code, with the learned potential PET-MAD choosing the steps (78 atoms): 888 s on 16 vCPUs (AMD EPYC).", "r²SCAN+rVV10 single point on a slab in our DFT code, with a search for lower electronic states, 2 runs (73 to 78 atoms): 172 to 482 s each on 16 vCPUs (AMD EPYC, Intel Xeon).", "optB88-vdW single point on a slab in our DFT code, with a search for lower electronic states, 2 runs (73 to 78 atoms): 59 to 66 s each on 16 vCPUs (AMD EPYC, Intel Xeon).", "RPBE single point on a slab in our DFT code, with a search for lower electronic states, 2 runs (73 to 78 atoms): 38 to 46 s each on 16 vCPUs (AMD EPYC).", "rev-vdW-DF2 force constants of an adsorbate by finite differences in our DFT code (78 atoms): 462 s on 16 vCPUs (AMD EPYC)."]}